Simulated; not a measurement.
{"material": "amorphous Si₈₈Al₁₂ oxynitride with 74% N", "family": "silicate glasses and oxynitrides", "design": {"base": "Si", "second": "Al", "second_percent": 12, "third": null, "third_percent": 0, "fourth": null, "fourth_percent": 0, "nitrogen": 74}, "nominal_atomic_percent": {"Al": 4.97, "N": 43.37, "O": 15.24, "Si": 36.42}, "method": "One cell of this glass, which learned potentials quenched from the melt and DFT then relaxed. One cell's values scatter about the glass's. Springs kept the hot anions from pairing. So fast a quench leaves more disorder than a real glass has, and the composition may really crystallise or unmix. VASP then calculated the cells in r²SCAN+rVV10 at one k-point, without spin. A cell counts as relaxed if no force is over 0.15 eV/Å. A learned potential proposes how the ions follow a strain or a field, and directions in which it slides are pinned. That can leave one cell's modulus a fifth too high. The moduli are Voigt's averages, an upper bound. Neighbours are counted within 1.32 times the cation's usual distance to its three nearest anions, and their means are over the cations. The mean bond length averages each kind of bond's median. The formation energy is from the elements' crystals and molecules, whose runs had their own cutoff and k-meshes, with no correction. The electrons' responses are plain r²SCAN's. The spectrum is of independent electrons on a finer mesh, with the empty bands raised by HSE06's shift. Tauc's line is fitted where α is 30,000 to 200,000 per cm, and no gap is given where it ends well below the cells' lowest transitions. The index is at 633 nm, from ε∞ in a finite field, with that spectrum's dispersion.", "check_against_measurements": {"summary": "Against measurements on dense films and bulk glasses of oxides and oxynitrides, this method's mean error, and its root-mean-square error in a change, were: density 1% low and 5% (45 cases); Young's modulus 18% low and 21% (29 cases); index 1% high and 3% (34 cases); dielectric constant κ 3% low and 37% (76 cases); Tauc gap 13% low and 23% (31 cases, and 1 with no value). Over amorphous materials of all sorts, they were 1% high and 2% for 50 bond lengths, and 1% high and 13% for 53 coordination numbers. No formation energy or thermal conductivity was compared.", "properties": {"density": {"bar": "met", "least_change_taken_as_resolved": "12%"}, "Young's modulus": {"bar": "missed, with an error in a change of 21% (23% among films), against a bar of 11% and 64% for predicting no change", "least_change_taken_as_resolved": "26%"}, "refractive index": {"bar": "missed, with an error in a change of 4.1% among films, against a bar of 3.5% and 19% for predicting no change", "least_change_taken_as_resolved": "7%"}, "dielectric constant κ": {"bar": "missed, with an error in a change of 37% (45% among films), against a bar of 15% and 90% for predicting no change", "least_change_taken_as_resolved": "45%"}, "Tauc gap": {"bar": "missed, with an error in a change of 23%, against a bar of 9% and 39% for predicting no change", "least_change_taken_as_resolved": "26%"}, "mean bond length": {"bar": "missed, with an error in a change of 2.7% among films, against a bar of 2% and 22% for predicting no change", "least_change_taken_as_resolved": "4%"}, "mean coordination number": {"bar": "missed, with an error in a change of 13% (15% among films), against a bar of 10% and 69% for predicting no change", "least_change_taken_as_resolved": "17%"}}}, "atoms_in_the_cell": {"Al": 5, "N": 43, "O": 15, "Si": 36}, "density_g_per_cm3": 2.931, "youngs_modulus_gpa": 201.895, "mean_coordination": 4.073, "mean_bond_length_angstrom": 1.744, "formation_energy_ev_per_atom": -1.535, "static_dielectric_constant": 7.845, "refractive_index": 1.915, "tauc_gap_ev": 4.949, "bulk_modulus_gpa": 134.853, "shear_modulus_gpa": 80.727, "electronic_dielectric_constant": 3.575, "hse06_gap_between_levels_at_gamma_ev": 3.89, "failures": [], "structure_from_the_learned_potential": {"cubic_cell_side_angstrom": 10.421, "positions_angstrom": {"Al": [[2.066, 4.55, 7.934], [1.381, 2.102, 6.394], [8.283, 4.559, 4.083], [7.231, 1.427, 2.561], [3.331, 4.011, 4.979]], "N": [[1.683, 4.842, 1.773], [0.305, 1.461, 5.102], [1.832, 7.787, 1.596], [5.763, 7.213, 1.139], [8.336, 0.12, 1.528], [9.694, 4.736, 2.913], [6.499, 2.321, 0.671], [3.75, 6.364, 2.924], [1.859, 0.224, 2.813], [5.193, 1.879, 6.205], [1.041, 7.866, 9.42], [1.723, 3.651, 9.514], [3.506, 2.41, 4.026], [4.178, 9.249, 2.031], [4.01, 10.13, 4.872], [0.487, 3.802, 6.907], [3.42, 7.7, 5.579], [1.278, 6.252, 6.983], [8.189, 2.872, 6.132], [3.032, 2.36, 1.128], [2.606, 0.769, 6.881], [9.756, 9.522, 4.037], [2.657, 9.999, 0.045], [10.226, 9.141, 1.18], [4.15, 1.634, 9.094], [3.616, 5.515, 0.437], [1.589, 4.719, 4.599], [5.573, 7.95, 4.008], [8.846, 10.301, 9.449], [3.484, 5.82, 8.067], [4.086, 7.955, 9.726], [7.931, 8.044, 5.279], [7.725, 5.261, 1.01], [2.369, 8.592, 7.574], [9.666, 2.233, 8.391], [8.059, 7.822, 2.52], [0.747, 1.288, 10.402], [6.912, 1.554, 8.338], [9.274, 5.489, 5.616], [5.994, 10.045, 10.338], [5.794, 0.625, 3.446], [8.722, 0.247, 6.51], [9.713, 8.083, 6.93]], "O": [[2.98, 3.293, 6.808], [7.872, 8.037, 10.349], [9.755, 3.661, 0.351], [5.905, 5.718, 9.288], [7.423, 3.295, 2.867], [6.107, 4.04, 7.361], [1.438, 9.422, 5.273], [5.392, 4.465, 1.973], [7.057, 5.793, 3.993], [7.277, 6.543, 7.275], [10.019, 6.365, 0.683], [1.033, 2.65, 2.86], [8.418, 4.595, 8.364], [8.334, 1.319, 3.927], [4.461, 5.322, 5.161]], "Si": [[6.592, 2.54, 6.937], [0.845, 4.228, 3.145], [3.854, 1.792, 7.358], [8.536, 0.906, 8.147], [0.203, 2.759, 9.742], [4.696, 1.272, 4.625], [4.991, 8.738, 0.585], [2.647, 1.289, 10.227], [9.902, 0.19, 0.368], [2.518, 6.294, 1.824], [7.446, 6.975, 1.109], [7.164, 7.401, 3.943], [9.004, 1.5, 5.32], [6.768, 3.811, 1.439], [9.256, 3.572, 7.377], [9.073, 9.213, 2.5], [2.91, 6.947, 6.948], [2.461, 1.896, 2.739], [4.847, 5.921, 1.731], [0.779, 0.035, 4.217], [9.395, 4.959, 1.259], [2.575, 3.979, 0.577], [2.518, 9.431, 1.747], [5.853, 1.395, 9.79], [2.881, 9.537, 6.017], [0.505, 5.179, 5.831], [0.445, 7.719, 0.568], [8.563, 6.874, 6.329], [4.978, 9.517, 3.578], [4.344, 6.813, 4.487], [7.643, 9.663, 0.058], [6.913, 5.223, 8.109], [4.357, 6.263, 9.413], [2.592, 8.708, 9.315], [0.717, 7.763, 7.732], [9.092, 9.194, 5.688]]}}, "structure_relaxed_by_dft": {"cubic_cell_side_angstrom": 10.405, "positions_angstrom": {"Al": [[2.057, 4.544, 7.915], [1.369, 2.097, 6.414], [8.254, 4.545, 4.083], [7.221, 1.429, 2.539], [3.32, 4.002, 4.98]], "N": [[1.669, 4.834, 1.766], [0.308, 1.464, 5.105], [1.844, 7.774, 1.593], [5.752, 7.199, 1.132], [8.317, 0.114, 1.517], [9.671, 4.729, 2.924], [6.512, 2.304, 0.671], [3.749, 6.335, 2.931], [1.857, 0.23, 2.811], [5.19, 1.883, 6.187], [1.035, 7.857, 9.409], [1.714, 3.645, 9.497], [3.508, 2.418, 4.014], [4.18, 9.243, 2.025], [4.015, 10.119, 4.869], [0.493, 3.799, 6.897], [3.43, 7.702, 5.583], [1.275, 6.25, 6.969], [8.172, 2.878, 6.106], [3.022, 2.363, 1.122], [2.611, 0.765, 6.864], [9.741, 9.502, 4.027], [2.658, 9.987, 0.043], [10.218, 9.127, 1.183], [4.143, 1.65, 9.078], [3.606, 5.504, 0.439], [1.588, 4.726, 4.592], [5.564, 7.94, 4.001], [8.839, 10.278, 9.424], [3.478, 5.804, 8.061], [4.079, 7.939, 9.705], [7.922, 8.028, 5.264], [7.715, 5.249, 1.003], [2.359, 8.586, 7.565], [9.646, 2.23, 8.367], [8.043, 7.808, 2.51], [0.743, 1.283, 10.382], [6.903, 1.545, 8.316], [9.248, 5.472, 5.621], [5.982, 10.029, 10.306], [5.786, 0.629, 3.428], [8.697, 0.246, 6.493], [9.69, 8.072, 6.926]], "O": [[2.973, 3.287, 6.795], [7.863, 8.014, 10.317], [9.738, 3.646, 0.361], [5.896, 5.694, 9.295], [7.41, 3.293, 2.872], [6.095, 4.029, 7.368], [1.434, 9.403, 5.261], [5.38, 4.442, 1.953], [7.032, 5.778, 3.996], [7.246, 6.532, 7.262], [10.006, 6.354, 0.695], [1.031, 2.652, 2.865], [8.411, 4.593, 8.355], [8.325, 1.309, 3.906], [4.445, 5.316, 5.184]], "Si": [[6.585, 2.536, 6.922], [0.84, 4.23, 3.143], [3.854, 1.793, 7.342], [8.527, 0.899, 8.127], [0.195, 2.754, 9.723], [4.693, 1.277, 4.608], [4.983, 8.725, 0.578], [2.636, 1.291, 10.207], [9.883, 0.183, 0.366], [2.517, 6.277, 1.83], [7.433, 6.962, 1.101], [7.148, 7.389, 3.932], [8.993, 1.497, 5.299], [6.765, 3.8, 1.433], [9.244, 3.575, 7.352], [9.058, 9.197, 2.491], [2.915, 6.933, 6.943], [2.462, 1.9, 2.733], [4.845, 5.906, 1.73], [0.774, 0.041, 4.21], [9.379, 4.948, 1.266], [2.565, 3.973, 0.575], [2.52, 9.419, 1.746], [5.848, 1.398, 9.767], [2.881, 9.515, 6.003], [0.502, 5.177, 5.82], [0.453, 7.705, 0.578], [8.539, 6.865, 6.322], [4.973, 9.505, 3.571], [4.342, 6.801, 4.487], [7.629, 9.641, 0.039], [6.9, 5.215, 8.111], [4.349, 6.249, 9.406], [2.59, 8.696, 9.304], [0.715, 7.755, 7.722], [9.077, 9.179, 5.675]]}}, "run_times": ["melt and quench on the learned potential PET-MAD-S 1.6 (with VASP's single points, to correct its pressure), 6 runs (99 atoms): 2,398 to 2,985 s each on 4 vCPUs (Intel Xeon).", "r²SCAN+rVV10 relaxation in VASP, 6 runs (99 atoms): 193 to 368 s each on 16 vCPUs (AMD EPYC, Intel Xeon).", "r²SCAN response to a field in VASP, 4 runs (99 atoms): 392 to 1,168 s each on 16 vCPUs (AMD EPYC, Intel Xeon).", "r²SCAN+rVV10 force constants in VASP, 4 runs (99 atoms): 340 to 812 s each on 16 vCPUs (AMD EPYC, Intel Xeon).", "r²SCAN+rVV10 elastic constants in VASP, 6 runs (99 atoms): 433 to 1,056 s each on 16 vCPUs (AMD EPYC, Intel Xeon).", "HSE06 levels in VASP, 4 runs (99 atoms): 129 to 146 s each on 16 vCPUs (AMD EPYC).", "r²SCAN optical spectrum in VASP, 4 runs (99 atoms): 370 to 537 s each on 16 vCPUs (AMD EPYC, Intel Xeon)."]}